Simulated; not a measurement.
{"formula": "BaC2O2N2", "space_group": "R-3c", "property": "Seebeck coefficient against doping and temperature", "of": {"carriers": "electrons"}, "method": {"name": "Boltzmann equation at a constant relaxation time, on HSE06's bands with spin–orbit coupling, as our own script fitted them to its levels and r²SCAN's", "program": "The DFT code and BoltzTraP2 26.3.1", "known_error": "In our only tests with gaps over 1 eV in r²SCAN, on three oxides and TiCoSb, whose gaps reach 2.2 eV, it fell short of all 14 measured coefficients, typically by a third."}, "notes": ["BoltzTraP2 interpolated the bands from 23 k-points that symmetry leaves distinct, and misses further points near the edges by about 5 meV.", "Each mass is that of one parabolic band with as many electrons and the same conductivity or Seebeck coefficient.", "The values without an axis are for grains of all orientations side by side.", "While one sign of carrier conducts, the coefficient depends on how the relaxation time changes with energy, and not on its length. The second set of values has scattering in proportion to the density of states, which in doped crystals missed measurements by more, nearly always falling short, and sometimes had the wrong sign.", "The highest power factor is sought among the dopings of 10¹⁷ to 10²¹ per cm³ that give the coefficient the carriers' own sign, and leave the Fermi level within 0.5 eV of the gap.", "Doping only moves the Fermi level in the static crystal's bands, which is crude at 10²¹ per cm³. Phonon drag and polarons are left out, and whether the crystal can be so doped or so heated isn't calculated.", "The remaining notes are on the crystal's structure and ground state.", "The gap in r²SCAN is typically 20 to 30% too narrow, by our tests."], "structure": {"cell": {"a": 7.101, "c": 40.674}, "sites": [["Ba", "6a", 0, 0, 0.25], ["Ba", "12c", 0, 0, 0.1498], ["C", "36f", 0.038, 0.2023, 0.4621], ["O", "36f", 0.0068, 0.2685, 0.703], ["N", "36f", 0.0391, 0.2107, 0.5385]], "relaxed_in": "r²SCAN", "starting_structure": "a calculated one from the Materials Project"}, "values": {"net_doping_per_cm3": [1e+18, 1e+19, 1e+20, 1e+21], "seebeck_coefficient_microvolt_per_K": {"300 K": [-640, -442, -247, -71], "600 K": [-726, -528, -331, -145], "900 K": [-773, -575, -377, -185]}, "seebeck_coefficient_with_scattering_by_density_of_states_microvolt_per_K": {"300 K": [-581, -383, -189, -15], "600 K": [-672, -473, -276, -91], "900 K": [-728, -530, -332, -143]}, "seebeck_coefficient_by_axis_microvolt_per_K": {"a": {"300 K": [-645, -447, -252, -78], "600 K": [-735, -537, -340, -156], "900 K": [-784, -585, -388, -195]}, "c": {"300 K": [-634, -435, -239, -57], "600 K": [-709, -511, -313, -123], "900 K": [-752, -554, -356, -160]}}, "conductivity_over_relaxation_time_1e18_per_ohm_m_s": {"300 K": [0.012, 0.12, 1.1, 7.0], "600 K": [0.0065, 0.064, 0.62, 4.8], "900 K": [0.0044, 0.044, 0.43, 3.7]}, "conductivity_over_relaxation_time_by_axis_1e18_per_ohm_m_s": {"a": {"300 K": [0.011, 0.11, 1.0, 6.8], "600 K": [0.0062, 0.062, 0.61, 4.8], "900 K": [0.0044, 0.044, 0.44, 3.8]}, "c": {"300 K": [0.014, 0.14, 1.3, 7.5], "600 K": [0.0069, 0.069, 0.66, 4.8], "900 K": [0.0043, 0.043, 0.42, 3.4]}}, "fermi_level_above_the_conduction_band_bottom_eV": {"300 K": [-0.14, -0.08, -0.01, 0.07], "600 K": [-0.34, -0.22, -0.1, 0.04], "900 K": [-0.56, -0.39, -0.21, -0.01]}, "conductivity_mass_in_electron_masses": {"300 K": [2.4, 2.4, 2.5, 4.0], "600 K": [4.4, 4.4, 4.5, 5.8], "900 K": [6.4, 6.4, 6.5, 7.6]}, "seebeck_mass_in_electron_masses": {"300 K": [3.1, 3.1, 3.1, 2.4], "600 K": [3.0, 3.0, 3.0, 2.9], "900 K": [2.9, 2.9, 2.9, 2.8]}, "highest_power_factor_over_relaxation_time_1e10_W_per_m_K2_s": {"300 K": 7.8, "600 K": 11, "900 K": 13}, "doping_at_that_power_factor_per_cm3": {"300 K": 2e+20, "600 K": 6e+20, "900 K": 1e+21}, "seebeck_coefficient_at_that_power_factor_microvolt_per_K": {"300 K": -181, "600 K": -185, "900 K": -188}, "gap_of_these_bands_eV": 5.99}, "ground_state": {"method": "r²SCAN", "program": "dft", "energy_above_hull_meV_per_atom": 0, "magnetic_order": "none"}, "notes_on_the_results": {"notes": ["The bands are r²SCAN's, corrected by a fit to HSE06's own levels at 26 k-points. Near the edges the fit misses a point that is left out of it by about 14 meV, on average.", "The bands have a gap of 5.99 eV, against a gap of 5.09 eV in r²SCAN with spin–orbit coupling.", "Within 0.3 eV of their bottom, the conduction bands have minima at the zone-boundary point k = (0, 0.5, 1) (3 valleys), at a point near k = (0.33, 0.32, 0.42) (2 valleys, 0.18 eV higher) and at a point near k = (0.33, 0.33, 0) (2 valleys, 0.19 eV higher). Here k is in the reciprocal axes of the conventional cell. Near the valence band's top the fit misses one of HSE06's own levels by 84 meV. Near the conduction band's bottom the fit misses one of HSE06's own levels by 63 meV, so a valley there may be only the fit's, and the electrons' masses and coefficients may be well off. Valleys with a barrier of under 15 meV between them count as one.", "The remaining notes are on the crystal's structure and ground state.", "An estimate puts this formula's other structure higher. It rests on a stored DFT result in the DFT code's r²SCAN+rVV10, shifted by a fit to the scale of the DFT code's r²SCAN. Only the shift depends on a structure that a learned potential relaxed."]}, "run_times": {"this_property": ["r²SCAN+SOC single point with band energies, 3 runs (42 atoms, 25 k-points): from 18 s (bands at 4 k-points) to 71 s (bands at 39 k-points) on 16 vCPUs (AMD EPYC), summing to 2.0 min.", "Gaussian-process model of a hybrid's correction to the bands, 3 runs: 1 to 2 s each on 4 vCPUs (AMD EPYC), summing to 4 s.", "HSE06+SOC single point with band energies, 4 runs (42 atoms, 16 k-points, light settings): from 6.1 min (bands at 4 k-points) to 7.3 min (bands at 6 k-points) on 16 vCPUs (AMD EPYC), summing to 26 min.", "BoltzTraP2, band interpolation and Boltzmann transport (42 atoms, 34 bands, 23 irreducible k-points): 5 s on 4 vCPUs (AMD EPYC).", "BoltzTraP2, band interpolation and search for valleys (42 atoms, 34 bands, 23 irreducible k-points): 3 s on 4 vCPUs (AMD EPYC).", "Together these used 7.5 vCPU-hours."]}}